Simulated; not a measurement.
{"formula": "CoAs3", "space_group": "Im-3", "property": "self-trapping of a carrier as a small polaron", "of": {"carrier": "electron"}, "method": {"name": "r²SCAN supercell at one k-point, searched from several distortions in PBEsol, with the carrier's self-interaction avoided by taking its energy from an orbital of the distorted, neutral cell and its forces from a run with a twentieth of it", "program": "VASP 6.6.1, with our DFT code for the permittivities", "known_error": "In 34 cases in oxides and halides, of which only three were free holes, it agreed with measurement on whether a carrier traps itself."}, "caution": "The crystal's structure or ground state is in some doubt; see the notes after the results.", "structure": {"cell": {"a": 8.2}, "sites": [["Co", "8c", 0.25, 0.25, 0.25], ["As", "24g", 0, 0.1507, 0.3417]], "relaxed_in": "r²SCAN", "starting_structure": "a measured one from the Crystallography Open Database"}, "values": {"trapping_energy_eV": 0.0}, "ground_state": {"method": "r²SCAN", "program": "our DFT code", "energy_above_hull_meV_per_atom": 0, "magnetic_order": "none"}, "notes_on_the_results": {"notes": ["The supercell has 64 atoms, and its images lie 11.6 Å apart. In that cell, at one mean-value k-point, away from Γ, VASP relaxed three starting distortions with PBEsol, in which none bound the electron, and then the likeliest of them with r²SCAN. In r²SCAN, at that k-point, the undistorted cell's lowest empty orbital is 74% on Co and 26% on As, counting only what lies within spheres about the atoms, which would miss much of it if it is s-like.", "No self-trapped electron was found. From the likeliest starting structure it spread too far to count as localised in both functionals, even when the forces that it exerts on the atoms were artificially increased. So the trapping energy is given as 0. A large polaron, wider than the cell, isn't ruled out.", "A starting distortion around a single atom was calculated for Co, and for no other element. Co is kept low-spin, though an electron may really make it high-spin.", "The remaining notes are on the crystal's structure and ground state.", "In r²SCAN, a gap as narrow as this crystal's is often half the real one, or less."]}, "run_times": {"this_property": ["Our DFT code, r²SCAN single point (16 atoms, 32 k-points): 14 s on 4 vCPUs (Intel Xeon Platinum 8175M).", "Our DFT code, r²SCAN DFPT permittivity and Born charges with their ground state (16 atoms, 3×3×3 k-mesh): 26 min on 4 vCPUs (Intel Xeon 6975P-C).", "Our DFT code, r²SCAN DFPT Γ-point phonons with their ground state (16 atoms, 3×3×3 k-mesh): 93 min on 4 vCPUs (Intel Xeon Platinum 8124M)."]}}